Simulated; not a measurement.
{"formula": "MgZn3S4", "space_group": "I-42m", "property": "point defect", "of": {"defect": "Al on Mg's site"}, "method": {"name": "r²SCAN supercell at one k-point, searched from several starting structures in PBEsol, corrected for its size, and set against HSE06's band edges", "program": "VASP 6.6.1, with our DFT code for the band edges and the permittivity, and pydefect 0.10.1 for the correction"}, "notes": ["Charges from +1 to −1 were calculated, in a supercell of 48 atoms whose images lie 10.2 Å apart. There, at one mean-value k-point, away from Γ, VASP relaxed eleven defect structures with PBEsol, and then, with r²SCAN, the best at each charge that the defect held. A relaxation stops, often at its first step in the second functional, once it is predicted to gain under 4 meV more in the first or 8 meV in the second, and that gain is counted. One that runs out of steps may have up to 50 meV left. The size correction (after Kumagai and Oba) uses a static permittivity of 7.9 to 8.0 by axis.", "The remaining notes are on the crystal's structure and ground state.", "The gap in r²SCAN is typically 20 to 30% too narrow, by our tests."], "caution": "Some of these results are doubtful; see the notes after them.", "structure": {"cell": {"a": 5.459, "c": 10.907}, "sites": [["Mg", "2a", 0, 0, 0], ["Zn", "2b", 0, 0, 0.5], ["Zn", "4d", 0, 0.5, 0.25], ["S", "8i", 0.2423, 0.2423, 0.3718]], "relaxed_in": "r²SCAN", "starting_structure": "a calculated one from the Alexandria database"}, "values": {"host_band_gap_eV": 3.62, "stable_charges": [1, 0], "transition_levels": [{"charges": "+1/0", "above_valence_band_eV": 3.57, "below_conduction_band_eV": 0.05, "kind": "shallow donor"}], "formation_energy_with_fermi_level_at_valence_band_top_eV": {"+1": -2.28, "0": 1.29, "-1": 5.17}, "formation_energy_with_fermi_level_in_mid_gap_eV": -0.47, "growth_for_these_energies": {"favours_the_defect": "most", "chemical_potentials_from_elements_at_0_K_eV": {"Al": -0.28, "Mg": -1.39}, "in_equilibrium_with": ["the phases into which the crystal would decompose, in its place", "elemental Zn", "solid MgS from the Materials Project", "solid ZnS from the Materials Project", "solid ZnAl₂S₄ from the Materials Project"]}}, "ground_state": {"method": "r²SCAN", "program": "our DFT code", "energy_above_hull_meV_per_atom": 17, "magnetic_order": "none"}, "notes_on_the_results": {"notes": ["Aligned by the mean electrostatic potential, HSE06's valence-band top lies 0.46 eV below r²SCAN's, and its conduction-band bottom 0.16 eV above r²SCAN's, whose gap is 3.00 eV with the supercell's settings. Unless it is said below, a deep level stays put while those edges move, so its depth changes by that edge's shift.", "The level (+1/0) is shallow: no deeper state of its electron was found by a search that began in PBEsol, and a hydrogen-like model with a calculated band mass of 0.23 free-electron masses binds it by roughly 0.049 eV. No negative state was found to be stable in the gap (though the crossing (+1/−1) lies only 0.11 eV inside the conduction band).", "At a charge of +1, it has 4 S at 2.29 Å, where Mg had 4 S at 2.43 Å.", "At a charge of −1 it or the atoms near it can rearrange, but the best such structure that was found misses being stable by 0.26 eV where it comes nearest: it has 4 S at 2.34 to 2.62 Å and 1 Zn at 2.45 Å, where Mg had 4 S at 2.43 Å, and lies 0.6 Å off the site, and one Zn atom has moved 1.2 Å towards the defect's site.", "These energies put the crystal 17 meV per atom above its competing phases of other formulas, which is within the functional's error, so it is taken as level with them, which narrows the chemical potentials' range or fixes them.", "With the Fermi level less than 2.28 eV above the valence-band top its energy is below zero, so it would form until it had pushed the Fermi level back.", "Only the nearest neighbours are listed, so longer bonds may be left out. HSE06 often makes so wide a gap too narrow, by a few tenths of an eV or, in the widest, by over 2 eV, so levels may lie further from one edge or both than is given, and one just inside the true gap may be missed. The edges' error also passes into the formation energies of charged states, and of those with a shallow or localised carrier."], "on_the_method": {"known_error": "Twenty donors' levels were 0.15 eV from measured ones on average, but the seven deeper than 0.1 eV were 0.4 off and the worst 1.4; formation energies were 0.5 eV off for Schottky and Frenkel pairs, nearly all in halides, and a like calculation of neutral oxygen vacancies was 0.8 eV off."}}, "run_times": {"this_property": ["Our DFT code, r²SCAN single point (8 atoms, 75 k-points): 7 s on 4 vCPUs (AMD EPYC).", "Our DFT code, HSE06 single point (8 atoms, 75 k-points): 20 s on 16 vCPUs (AMD EPYC).", "Our DFT code, r²SCAN single point with band energies (8 atoms, 147 k-points, bands at 4 k-points): 10 s on 4 vCPUs (AMD EPYC).", "Our DFT code, r²SCAN DFPT Γ-point phonons, permittivity and Born charges with their ground state (8 atoms, 5×5×5 k-mesh, further k-points of its own for the field's response): 21 s on 16 vCPUs (AMD EPYC).", "pydefect, finite-size charge corrections, 13 runs: 2 to 3 s each on 4 vCPUs, summing to 30 s.", "Its runs, timed or not, include those on the perfect crystal, and any on an element, but not those behind its hull of competing phases."]}}